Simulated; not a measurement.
{"material": "WRh3", "space_group": "P6_3/mmc (194)", "method": "Plane-wave PAW DFT in our DFT code, on a perfect, fully ordered crystal, which may really be disordered, or stable only at another pressure or temperature. The main method, r²SCAN, relaxed it at 0 K within its space group, and searched its primitive cell for a lower electronic or magnetic state. Its Fermi surface is in r²SCAN, PBEsol, LAK (the meta-GGA of Lebeda, Aschebrock and Kümmel), HSE06 and r²SCAN with spin–orbit coupling, all from that structure and any moments, with no further search. Spin–orbit coupling is left out unless it's named. The interpolated bands were cut into sheets at a row of energies, for a thermal mean at 295 K, and Chambers's formula was summed over the electrons' semiclassical orbits on them, without magnetic breakdown. Except in any section on phonons, the scattering isn't calculated. Every state is assumed to have either the same mean free path λ or the same relaxation time, whose size then cancels from the weak-field Hall coefficient. In r²SCAN, PBEsol, LAK, HSE06 and r²SCAN with spin–orbit coupling the sheets are the program's coarser ones, since the run with the usual ones failed. The Hall tensors for assumed scattering in r²SCAN, PBEsol, LAK, HSE06 and r²SCAN with spin–orbit coupling, at 295 K, and any bands' parts of them, come instead from further runs, in which our own code summed the weak-field limit of Chambers's formula over the sheets' triangles, with no orbits. Those sheets were cut at the usual accuracy, though in r²SCAN, PBEsol, LAK, HSE06 and r²SCAN with spin–orbit coupling without the program's optional refinement.", "definitions": "The Hall tensor R is that of E = (R B) × J, and is negative for electrons. Its mean is a third of its trace. The Hall density is 1/|eR|, from that mean, and counts the carriers only for a single round pocket. ρλ is the resistivity times an equal path, and its mean is that of the mean conductivity. The Hall mobility is the size of the mean R over the mean resistivity, so in an anisotropic metal it mixes directions. It's left out where the anisotropy is extreme, or puts it above the mobility for every choice of axes. The ballistic conductance is per area of the named plane. x lies along a, y in the plane of a and b, and z at right angles to both.", "tests": "Our tests, as shares of a Hall tensor's largest component (or of 0.5e-10 m³/C, if that is more), for assumed scattering: in the main method, finer meshes and sheets moved about 4,000 metals' tensors at 0 K by a median 0.3%, about one in 100 by over 10%, and the worst by 56%. Our own sum over the triangles stands in for the orbits where the usual sheets failed, where ρλ differs over tenfold between directions, or where the tensors at 0 and 295 K lie very far apart. In PBEsol, VASP with BoltzTraP2 repeated 131 cells of up to 8 atoms within a median 2.5% for equal paths and 5% for equal times, though a tenth were over about 20% off, and the worst 73%. The finer settings moved the mean transverse magnetoresistance at 100 T nm by a median 0.3% of itself and up to 20%, where it's over 0.001%. HSE06's k-mesh is twice as coarse as the others', and neither it nor the phonons' meshes were tested.", "lab_check": "Our Hall coefficients missed their lab check, which was fixed beforehand for equal paths. In 15 nonmagnetic compounds at room temperature, two of them silicides and none an aluminide, the main method's differed from the measured ones by a median 59%, with one sign wrong, and 5 of 14 elements' signs were wrong too. For equal times the compounds' differed by 57%, with no sign wrong. With the phonons' own scattering they differed by 39%, with no sign wrong, in the 14 that gave a value. Most of the measurements are of films or were read off figures, and three doubtful ones were left out. Other studies of three of our worst misses, which we looked for only afterwards, differ from those used by up to tenfold and lie nearer to ours, so these figures may overstate our errors up to twofold.", "series": ["Crystals in P6_3/mmc with 6 Rh and 2 X in the primitive cell: Hall coefficients"], "doubts": ["Some of these results are doubtful; see the notes after them."], "with_the_phonons'_scattering": {"method": "The linearised Boltzmann equation was solved at 295 K, at each functional's own 0 K lattice and without spin–orbit coupling, with harmonic phonons and their couplings from density-functional perturbation theory. It leaves out thermal expansion, anharmonicity, defects and all other scattering. The mean free path is ρλ over the resistivity, averaged over three axes.", "by_method": {"r²SCAN": {"Hall_coefficient_1e-10_m3_C": {"field along a": 4.7, "field along c": 9.9, "mean": 6.43}, "resistivity_uohm_cm": {"along a": 22.8, "along c": 18.8, "mean": 21.3}, "mean_free_path_nm": 4.84, "Hall_mobility_cm2_V_s": 30.0, "cell_lengths_A": [5.467, 5.467, 4.341]}}, "the_resistivity's_lab_check": "This method missed its lab check. At room temperature the main method differed from the measured phonon-limited resistivities of 10 compounds by a factor of 1.6 on average (7 too low). Studies of one compound can differ by 70%. It differed from 16 less certain values, most of which include defects' resistance, by a factor of 1.9 on average (15 too low)."}, "Hall_coefficient_at_295_K_for_assumed_scattering_1e-10_m3_C": {"r²SCAN": {"equal_mean_free_paths": {"field along a": 0.6, "field along c": 2.22, "mean": 1.14}, "equal_relaxation_times": {"field along a": 3.58, "field along c": 8.93, "mean": 5.36}}, "PBEsol": {"equal_mean_free_paths": {"field along a": 0.486, "field along c": 2.22, "mean": 1.06}, "equal_relaxation_times": {"field along a": 3.4, "field along c": 8.48, "mean": 5.09}}, "LAK": {"equal_mean_free_paths": {"field along a": 0.813, "field along c": 2.61, "mean": 1.41}, "equal_relaxation_times": {"field along a": 3.83, "field along c": 9.88, "mean": 5.85}}, "HSE06": {"equal_mean_free_paths": {"field along a": 0.975, "field along c": 3.43, "mean": 1.79}, "equal_relaxation_times": {"field along a": 3.66, "field along c": 10.2, "mean": 5.84}}, "r²SCAN with spin–orbit coupling": {"equal_mean_free_paths": {"field along a": 0.609, "field along c": 2.64, "mean": 1.29}, "equal_relaxation_times": {"field along a": 3.66, "field along c": 8.98, "mean": 5.43}}}, "its_mean_for_equal_paths": {"sign": "All 5 methods with a value have it positive, though they share that assumption.", "range_across_methods_1e-10_m3_C": 0.73, "as_percent_of_their_mean_size": 55.0}, "from_that_mean": {"r²SCAN": {"sign": "as of holes", "Hall_density_1e22_per_cm3": 5.47, "Hall_density_per_atom": 0.768, "Hall_mobility_for_each_nm_of_path_cm2_V_s": 1.12}, "PBEsol": {"sign": "as of holes", "Hall_density_1e22_per_cm3": 5.87, "Hall_density_per_atom": 0.824, "Hall_mobility_for_each_nm_of_path_cm2_V_s": 1.05}, "LAK": {"sign": "as of holes", "Hall_density_1e22_per_cm3": 4.42, "Hall_density_per_atom": 0.621, "Hall_mobility_for_each_nm_of_path_cm2_V_s": 1.34}, "HSE06": {"sign": "as of holes", "Hall_density_1e22_per_cm3": 3.48, "Hall_density_per_atom": 0.489, "Hall_mobility_for_each_nm_of_path_cm2_V_s": 1.64}, "r²SCAN with spin–orbit coupling": {"sign": "as of holes", "Hall_density_1e22_per_cm3": 4.85, "Hall_density_per_atom": 0.682, "Hall_mobility_for_each_nm_of_path_cm2_V_s": 1.23}}, "by_band_in_r²SCAN_for_equal_paths": {"about": "The bands near the Fermi level, upwards in energy, but for those with next to no part. Two that a screw axis sticks together on a face of the zone count as one.", "bands": [{"percent_of_the_conductivity": 2.6, "part_of_the_mean_Hall_coefficient_1e-10_m3_C": 0.421}, {"percent_of_the_conductivity": 23.4, "part_of_the_mean_Hall_coefficient_1e-10_m3_C": 1.57}, {"percent_of_the_conductivity": 70.3, "part_of_the_mean_Hall_coefficient_1e-10_m3_C": -0.15}, {"percent_of_the_conductivity": 3.7, "part_of_the_mean_Hall_coefficient_1e-10_m3_C": -0.696}]}, "magnetoresistance": {"about": "The rise of the resistivity in a field, in % and to no finer than 0.001, for equal paths. It depends only on the field times the path. A mean is over fields and currents along x, y and z. These values have no lab check.", "transverse_mean": {"r²SCAN": {"100 T nm": 1.3, "1000 T nm": 37.0}, "PBEsol": {"100 T nm": 1.3, "1000 T nm": 38.0}, "LAK": {"100 T nm": 1.3, "1000 T nm": 36.0}, "HSE06": {"100 T nm": 1.0, "1000 T nm": 34.0}, "r²SCAN with spin–orbit coupling": {"100 T nm": 1.2, "1000 T nm": 36.0}}, "longitudinal_mean": {"r²SCAN": {"100 T nm": 0.39, "1000 T nm": 7.5}, "PBEsol": {"100 T nm": 0.38, "1000 T nm": 7.6}, "LAK": {"100 T nm": 0.37, "1000 T nm": 7.4}, "HSE06": {"100 T nm": 0.32, "1000 T nm": 7.1}, "r²SCAN with spin–orbit coupling": {"100 T nm": 0.3, "1000 T nm": 7.1}}, "in_r²SCAN_at_100_T_nm": {"field along x": {"current along x": 0.47, "current along y": 1.1, "current along z": 1.6}, "field along y": {"current along x": 1.1, "current along y": 0.46, "current along z": 1.6}, "field along z": {"current along x": 1.3, "current along y": 1.3, "current along z": 0.23}}}, "Fermi_surface": {"r²SCAN": {"rho_lambda_1e-16_ohm_m2": {"along a": 11.6, "along c": 8.25, "mean": 10.2}, "mean_speed_1e5_m_s": 4.25, "ballistic_conductance_1e15_S_m2": {"(0001)": 0.781, "(10-10)": 0.638, "(11-20)": 0.631, "(10-11)": 0.79}}, "PBEsol": {"rho_lambda_1e-16_ohm_m2": {"along a": 11.4, "along c": 8.27, "mean": 10.1}, "mean_speed_1e5_m_s": 4.11, "ballistic_conductance_1e15_S_m2": {"(0001)": 0.781, "(10-10)": 0.647, "(11-20)": 0.642, "(10-11)": 0.796}}, "LAK": {"rho_lambda_1e-16_ohm_m2": {"along a": 12.2, "along c": 8.31, "mean": 10.5}, "mean_speed_1e5_m_s": 4.24, "ballistic_conductance_1e15_S_m2": {"(0001)": 0.772, "(10-10)": 0.609, "(11-20)": 0.599, "(10-11)": 0.768}}, "HSE06": {"rho_lambda_1e-16_ohm_m2": {"along a": 12.9, "along c": 8.45, "mean": 11.0}, "mean_speed_1e5_m_s": 5.02, "ballistic_conductance_1e15_S_m2": {"(0001)": 0.757, "(10-10)": 0.58, "(11-20)": 0.571, "(10-11)": 0.742}}, "r²SCAN with spin–orbit coupling": {"rho_lambda_1e-16_ohm_m2": {"along a": 11.7, "along c": 8.59, "mean": 10.5}, "mean_speed_1e5_m_s": 4.09, "ballistic_conductance_1e15_S_m2": {"(0001)": 0.756, "(10-10)": 0.631, "(11-20)": 0.622, "(10-11)": 0.768}}}, "at_0_K": {"Hall_coefficient_1e-10_m3_C": {"r²SCAN": {"equal_mean_free_paths": {"field along a": 0.627, "field along c": 2.11, "mean": 1.12}, "equal_relaxation_times": {"field along a": 3.52, "field along c": 9.05, "mean": 5.36}}}, "largest_change_of_a_component_with_finer_meshes_and_sheets_in_r²SCAN": {"equal_mean_free_paths": {"1e-10_m3_C": 0.001, "percent_of_the_largest_component": 0.0}, "equal_relaxation_times": {"1e-10_m3_C": 0.007, "percent_of_the_largest_component": 0.1}}}, "copper_calculated_likewise": {"Hall_coefficient_at_295_K_1e-10_m3_C": {"with_the_phonons'_scattering": {"r²SCAN": -0.399, "PBEsol": -0.389, "RPBE": -0.477}, "equal_mean_free_paths": {"r²SCAN": -0.357, "PBEsol": -0.358, "LAK": -0.35, "HSE06": -0.375}, "equal_relaxation_times": {"r²SCAN": -0.452, "PBEsol": -0.453, "LAK": -0.444, "HSE06": -0.472}}, "transverse_magnetoresistance_at_100_T_nm_percent": {"r²SCAN": 0.027, "PBEsol": 0.027, "LAK": 0.027, "HSE06": 0.028}}, "structure_in_r²SCAN": {"conventional_cell": {"lengths_A": [5.4669, 5.4669, 4.3412], "angles_deg": [90.0, 90.0, 120.0]}, "primitive_vectors_A": [[5.4669, 0.0, 0.0], [-2.7334, 4.7345, 0.0], [0.0, 0.0, 4.3412]], "fractional_sites": [["W", 0.3333, 0.6667, 0.25], ["W", 0.6667, 0.3333, 0.75], ["Rh", 0.8331, 0.6662, 0.25], ["Rh", 0.3338, 0.1669, 0.25], ["Rh", 0.8331, 0.1669, 0.25], ["Rh", 0.1669, 0.3338, 0.75], ["Rh", 0.6662, 0.8331, 0.75], ["Rh", 0.1669, 0.8331, 0.75]]}, "notes_on_the_results": {"doubts": ["In HSE06 the program warned of a possible lower state, with a gap or unpaired spins, though true metals can get that warning too. None was searched for."]}, "run_times": ["r²SCAN relaxation of the crystal, with a search for lower electronic states, in our DFT code (8 atoms): 128 s on 32 vCPUs (Intel Xeon).", "r²SCAN Fermi sheets at 295 K, with their orbits in a magnetic field, in our DFT code, in which at least one calculation stopped for want of memory: 83 s on 16 vCPUs (Intel Xeon).", "r²SCAN Fermi sheets at 295 K, with their orbits in a magnetic field, in our DFT code (8 atoms): 45 s on 16 vCPUs (AMD EPYC).", "r²SCAN Fermi sheets at 0 K, with their orbits in a magnetic field, in our DFT code, 2 runs (8 atoms): 25 to 92 s each on 16 vCPUs (AMD EPYC, Intel Xeon).", "PBEsol Fermi sheets at 295 K, with their orbits in a magnetic field, in our DFT code, in which at least one calculation stopped for want of memory: 82 s on 16 vCPUs (AMD EPYC 9755).", "PBEsol Fermi sheets at 295 K, with their orbits in a magnetic field, in our DFT code (8 atoms): 67 s on 16 vCPUs (Intel Xeon).", "LAK Fermi sheets at 295 K, with their orbits in a magnetic field, in our DFT code, in which at least one calculation stopped for want of memory: 43 s on 16 vCPUs (AMD EPYC).", "LAK Fermi sheets at 295 K, with their orbits in a magnetic field, in our DFT code (8 atoms): 30 s on 16 vCPUs (AMD EPYC).", "HSE06 Fermi sheets at 295 K, with their orbits in a magnetic field, in our DFT code, in which at least one calculation stopped for want of memory: 67 s on 16 vCPUs (AMD EPYC).", "HSE06 Fermi sheets at 295 K, with their orbits in a magnetic field, in our DFT code (8 atoms): 122 s on 16 vCPUs (Intel Xeon).", "r²SCAN with spin–orbit coupling Fermi sheets at 295 K, with their orbits in a magnetic field, in our DFT code, in which at least one calculation stopped for want of memory: 224 s on 16 vCPUs (Intel Xeon).", "r²SCAN with spin–orbit coupling Fermi sheets at 295 K, with their orbits in a magnetic field, in our DFT code (8 atoms): 94 s on 16 vCPUs (AMD EPYC 9755).", "r²SCAN phonons and their Hall coefficient, in our DFT code (8 atoms): 2,085 s on 32 vCPUs (AMD EPYC).", "r²SCAN Fermi sheets at 295 K, for the sum over their triangles, in our DFT code (8 atoms): 80 s on 16 vCPUs (Intel Xeon).", "PBEsol Fermi sheets at 295 K, for the sum over their triangles, in our DFT code (8 atoms): 43 s on 16 vCPUs (Intel Xeon).", "LAK Fermi sheets at 295 K, for the sum over their triangles, in our DFT code (8 atoms): 115 s on 16 vCPUs (Intel Xeon).", "HSE06 Fermi sheets at 295 K, for the sum over their triangles, in our DFT code (8 atoms): 119 s on 16 vCPUs (Intel Xeon).", "r²SCAN with spin–orbit coupling Fermi sheets at 295 K, for the sum over their triangles, in our DFT code (8 atoms): 76 s on 16 vCPUs (AMD EPYC)."]}